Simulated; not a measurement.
{"formula": "Rb2TaPd3S6", "space_group": "Fmmm", "property": "electric field gradients and quadrupole couplings", "method": {"name": "r²SCAN", "program": "dft", "known_error": "In our tests on 74 crystals, 83 quadrupole couplings of various elements lay typically 10% from the measured ones, and within 25% four times in five, though small ones can be far off."}, "notes": ["The gradients are for atoms at rest. Vzz is the tensor's principal value of largest size. A coupling is the size of eQVzz/h, for the isotope's tabulated quadrupole moment Q (Stone, IAEA, INDC(NDS)-0833, 2021). A site's number counts its element's sites in the structure's order.", "Spin–orbit coupling is left out, which can move the gradients at and beside Ta. In our tests it moved some heavy elements' by next to nothing, and Bi's in Bi₂Se₃ by over half."], "caution": "Some of these results are doubtful; see the notes after them.", "values": {"sites": {"Rb1": {"Vzz_1e21_V_per_m2": -1.23, "asymmetry": 0.44, "Vzz_axis": "along b", "isotope": "87Rb", "quadrupole_coupling_size_MHz": 3.98, "highest_NQR_line_MHz": 2.05}, "Rb2": {"Vzz_1e21_V_per_m2": -0.3, "asymmetry": 0.61, "Vzz_axis": "along b", "isotope": "87Rb", "quadrupole_coupling_size_MHz": 0.971, "highest_NQR_line_MHz": 0.515}, "Pd1": {"Vzz_1e21_V_per_m2": null}, "Pd2": {"Vzz_1e21_V_per_m2": null}, "Ta": {"Vzz_1e21_V_per_m2": -26.3, "asymmetry": 0.01, "isotope": "181Ta", "quadrupole_coupling_size_MHz": 2015, "highest_NQR_line_MHz": 432}, "S1": {"Vzz_1e21_V_per_m2": -4.53, "asymmetry": 0.12, "isotope": "33S", "quadrupole_coupling_size_MHz": 7.61, "highest_NQR_line_MHz": 3.81}, "S2": {"Vzz_1e21_V_per_m2": -4.9, "asymmetry": 0.15, "isotope": "33S", "quadrupole_coupling_size_MHz": 8.22, "highest_NQR_line_MHz": 4.13}}}, "structure": {"cell": {"a": 9.553, "b": 14.644, "c": 16.631}, "sites": [["Rb", "8f", 0.25, 0.25, 0.25], ["Rb", "8h", 0, 0.1832, 0], ["Pd", "8g", 0.3318, 0, 0], ["Pd", "16n", 0.1664, 0, 0.1646], ["Ta", "8i", 0, 0, 0.3342], ["S", "16m", 0, 0.1041, 0.2164], ["S", "32p", 0.1731, 0.1054, 0.3938]], "relaxed_in": "r²SCAN", "starting_structure": "a guess, made by putting other elements into another crystal's structure, and relaxing or resizing it with learned potentials"}, "ground_state": {"method": "r²SCAN", "program": "dft", "energy_above_hull_meV_per_atom": 7, "magnetic_order": "none"}, "notes_on_the_results": {"notes": ["In 10²¹ V/m², Vzz comes out as −4.5 (asymmetry 0.84) at Pd1 and +4.04 (asymmetry 0.94) at Pd2. That isn't given as a value, since it's what is left of large parts that cancel, on which our codes have disagreed.", "At Ta, S1 and S2, a coarser mesh of k-points may change the gradient by up to a quarter, or by 0.04 × 10²¹ V/m² where it is small.", "Where the asymmetry is near 1, Vzz's sign and axis say little.", "The remaining notes are on the crystal's structure and ground state.", "The ground state's Fermi level lies about 0.5 eV above a gap of about 1.1 eV, with 2 electrons between them for every 24 atoms."]}, "run_times": {"this_property": ["r²SCAN single point with electric field gradients, 2 runs (24 atoms): 23 s (189 k-points) and 50 s (360 k-points) on 16 vCPUs (Intel Xeon)."]}}